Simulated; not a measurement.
{"formula": "AcSF", "space_group": "P4/nmm", "property": "point defect", "of": {"defect": "Ac vacancy"}, "method": {"name": "HSE06 supercell at one k-point, with the atoms held where r²SCAN left them after a search in PBEsol, and corrected for its size", "program": "VASP 6.6.1, with our DFT code for the band gap and the permittivities, and pydefect 0.10.1 for the correction", "known_error": "This sort of defect wasn't checked systematically, but donors' levels deeper than 0.1 eV were 0.3 eV from measured ones on average, and anion vacancies' 0.5 eV; it binds localised holes less deeply than our study in r²SCAN, by up to 2 eV in the widest gaps."}, "notes": ["Charges from +3 to −3 were calculated, in a supercell of 48 atoms whose images lie 11.0 Å apart. There, at one mean-value k-point, away from Γ, VASP relaxed 39 defect structures with PBEsol, and then, with r²SCAN, the best at each charge that the defect held. A relaxation stops, often at its first step in the second functional, once it is predicted to gain under 4 meV more in the first or 8 meV in the second, and that gain is counted. One that runs out of steps may have up to 50 meV left. The size correction (after Kumagai and Oba) uses a static permittivity of 15.4 to 15.9 by axis.", "Only the nearest neighbours are listed, so longer bonds may be left out.", "The remaining notes are on the crystal's structure and ground state.", "The gap in r²SCAN is typically 20 to 30% too narrow, by our tests."], "caution": "Some of these results are doubtful; see the notes after them.", "structure": {"origin_choice": 2, "cell": {"a": 4.218, "c": 7.1}, "sites": [["Ac", "2c", 0.25, 0.25, 0.2299], ["S", "2c", 0.25, 0.25, 0.6566], ["F", "2a", 0.75, 0.25, 0]], "relaxed_in": "r²SCAN", "starting_structure": "a guess, made by putting other elements into another crystal's structure, and relaxing or resizing it with learned potentials"}, "values": {"host_band_gap_eV": 2.92, "stable_charges": [3, 1, -1, -3], "further_charges_may_be_stable": true, "transition_levels": [{"charges": "+3/+1", "above_valence_band_eV": 0.53, "below_conduction_band_eV": 2.39}, {"charges": "+1/-1", "above_valence_band_eV": 1.29, "below_conduction_band_eV": 1.63}, {"charges": "-1/-3", "above_valence_band_eV": 1.47, "below_conduction_band_eV": 1.44}]}, "ground_state": {"method": "r²SCAN", "program": "our DFT code", "energy_above_hull_meV_per_atom": 0, "magnetic_order": "none"}, "notes_on_the_results": {"notes": ["VASP then ran HSE06 on seven of the defect's structures and on the perfect cell, with the atoms held. Those are the states that were stable in r²SCAN or might become so, and the hybrid hasn't tested any other charge. The valence-band top is the perfect cell's highest level, moved by r²SCAN's step from its k-point to the true top, and the gap of 2.9 eV is HSE06's by our DFT code. These values leave out spin–orbit coupling, which narrows the ground state's gap by 0.07 eV.", "A hybrid can put a charge's structures and spins in another order than r²SCAN does, and tends to favour bonds between anions. So any other one that r²SCAN had relaxed was to be repeated too, if by r²SCAN's differences of energy it would come within 0.2 eV of being stable in HSE06, within 0.5 eV at a charge that HSE06 hadn't yet run, or within 0.8 eV where it has more such bonds than r²SCAN's choice. One such state at a charge of +2 was left out, since r²SCAN holds its carriers only loosely. It may be stable all the same. No other came so near.", "As the Fermi level rises through the gap, the defect's charge goes from +3 to +1, then −1, then −3. (+3/+1) lies 0.53 eV above the valence-band top and 2.39 eV below the conduction-band bottom. It takes more than one electron at once, and there the charge +2 lies at most 0.53 eV higher (which is what a free hole adds to the charge of +1), so the size of any negative U isn't known. (+1/−1) lies 1.29 eV above the valence-band top and 1.63 eV below the conduction-band bottom. It takes more than one electron at once (negative U), and there the charge 0 lies 0.57 eV higher. (−1/−3) lies 1.47 eV above the valence-band top and 1.44 eV below the conduction-band bottom. It takes more than one electron at once (negative U), and there the charge −2 lies 0.45 eV higher.", "At a charge of −3, its 4 nearest F (at first 2.67 Å away) move about 0.25 Å outwards, and its 5 nearest S (at first 3.03 to 3.09 Å away) move about 0.15 Å outwards. At a charge of −1, one S atom nearby moves 1.1 Å towards the site, and then has 1 S at 2.09 Å, while one other S atom moves 0.7 Å towards the site. At a charge of +1, one S atom nearby moves 2.6 Å, into the empty site, and then has 2 S at 2.07 Å. At a charge of +3, one S atom nearby moves 2.5 Å, into the empty site, and then has 2 S at 2.06 Å, and 4 atoms have between them formed 3 S–S bonds of 2.05 to 2.10 Å.", "With self-interaction taken out, the study in r²SCAN traps a hole 1.43 eV from the valence-band top, at a charge of −2. Methods can differ by half an eV or more on such a carrier, even on one structure.", "Where this defect's charge is +3 or +1, an atom has left its site, or a carrier lies some way off, so the defect has no clear centre. The size correction's point charge is then put at whichever of several places, among the defect's parts, makes the correction largest. One point charge describes so extended a defect only roughly, so those energies and their levels are less sure.", "At a charge of +1 at least one starting structure didn't settle, or rearranged the whole cell, and is left out. At a charge of −1 or above, the vacancy's holes can bond the anions around it in many ways. So further starting structures brought those anions together, or moved one towards the empty site. The most promising new structures, if any, were also relaxed in r²SCAN, and count where it finds them clearly lower. A still lower one isn't ruled out.", "In the study in r²SCAN, the last hole at a charge of +3 is bound hardly more deeply, if at all, than one that traps itself in the perfect crystal, which gains 0.34 eV with its self-interaction avoided. So it may belong or pass to the host, and that charge may not be stable. HSE06 often makes so wide a gap too narrow, by a few tenths of an eV or, in the widest, by over 2 eV, so levels may lie further from one edge or both than is given, and one just inside the true gap may be missed."]}, "run_times": {"this_property": ["Our DFT code, r²SCAN single point (6 atoms, 64 k-points): 4 s on 4 vCPUs (Intel Xeon).", "Our DFT code, HSE06 single point with band energies (6 atoms, 64 k-points, bands at 1 k-point): 24 s on 16 vCPUs (AMD EPYC).", "Our DFT code, r²SCAN single point with band energies (6 atoms, 144 k-points, bands at 4 k-points): 7 s on 4 vCPUs (Intel Xeon).", "Our DFT code, r²SCAN DFPT Γ-point phonons, permittivity and Born charges with their ground state (6 atoms, 128 k-points, 128-point k-mesh for the field's response in a reduced basis, 864-point k-mesh for the sum of the electric susceptibility): 65 s on 16 vCPUs (Intel Xeon).", "pydefect, finite-size charge corrections, 58 runs: 2 to 4 s each on 4 vCPUs, summing to 2.6 min.", "Its runs, timed or not, include those on the perfect crystal, and the semilocal search for the defect's structures."]}}